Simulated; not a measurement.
{"reaction": "POCl3 → POCl2 + Cl", "what": "Loss of Cl from phosphoryl chloride as a radical, in the gas", "about": "Each species is calculated as one uncharged molecule in vacuum, in its lowest form found, whatever its form in a real solid, liquid or vapour. Molecules are chosen to fill series, and some have never been made.", "series": ["Loss of Cl from MOCl3 as a radical, in the gas"], "method": {"program": "The DFT code, in Gaussian basis sets, with all electrons and scalar relativity (X2C).", "structures": "Shapes, conformers and spins were searched with the learned potential OrbMol-v2. The lowest few of each spin were then relaxed in PBE0-D3(BJ), which also gave the harmonic vibrations. That used x2c-TZVPPall on C and H, and the energies' basis on other atoms.", "energies": "Single points on those structures, each with a search for lower electronic states, in x2c-TZVPPall (quadruple zeta from K on) with added diffuse functions, and with no counterpoise correction. Open shells are unrestricted, and so is a singlet where that lowers it. Each species has the spin that is lowest in ωB97M-V, which is the main method. ωB97M(2) is a double hybrid.", "CCSD(T)": "On restricted Hartree–Fock orbitals, in x2c-TZVPPall, plus MP2's change on going to x2c-QZVPPall with added diffuse functions. Hf to Hg instead have cc-pwCVTZ-PP and cc-pwCVQZ-PP, with core potentials. The valence is correlated, with any shells just under it, and the rest is frozen. It isn't extrapolated to a complete basis.", "thermal_terms": "An ideal gas at 1 bar, of rigid rotors with PBE0-D3(BJ)'s unscaled harmonic vibrations. The entropy of modes under about 100 cm⁻¹ is damped by Grimme's formula. Only one conformer counts, so entropies and free energies of floppy molecules are rough. All the methods share these terms, and the spin–orbit shift.", "charges_and_bond_orders": "Intrinsic charges and spin populations come from the DFT code's own form of intrinsic atomic orbitals, and bond orders are Wiberg–Mayer indices in similar orbitals.", "spin_orbit_coupling": "Only degenerate radicals' first-order lowering is counted, from their PBE0 orbitals, or for a free atom from the DFT code's built-in PBE atom."}, "check_against_measurements": "On 36 measured main-group bond enthalpies (nearly all to H, halogens or alkyls, and none of them to Ga or In), ωB97M-V is off by a mean of 10 kJ/mol (3.1%), and passes the marks that were set beforehand. Its changes between like molecules are 18% off, and 40 of the 40 clear ones have the right sign. The other methods' mean errors are PBE0-D3(BJ) 4.7% on 39, r²SCAN-D4 5.4% on 39, ωB97M(2) 3.3%, CCSD(T) 3.3% on 38. Cases that the two ωB97M functionals were probably fitted to don't count for those.", "check_of_the_search": "Of 139 random reactions that were searched again, with 2.5 times the effort and other random starts, 0 of 263 species and 2 of 32 saddles came out over 4 kJ/mol lower. The largest fall in a barrier was 41 kJ/mol (13%). The reaction enthalpies moved by a mean of 0.1 kJ/mol (0.04%). That leaves out 1 whose repeat hadn't ended.", "products_less_reactants": {"enthalpy_at_298_K_kJ_per_mol": {"ωB97M-V": 363.1, "PBE0-D3(BJ)": 354.2, "r²SCAN-D4": 348.4, "ωB97M(2)": 360.8, "CCSD(T)": 354.9}, "agreement": "The 5 values agree on its sign. They span 15 kJ/mol, or 4% of ωB97M-V's.", "its_parts_kJ_per_mol": {"ωB97M-V electronic energy": 370.8, "spin–orbit shift": -3.7, "PBE0-D3(BJ) zero-point energy": -7.3, "heating to 298 K": 3.3}, "PBE0-D3(BJ)_entropy_at_298_K_J_per_mol_K": 154, "ωB97M-V_Gibbs_energy_at_1_bar_kJ_per_mol": {"298 K": 317, "500 K": 286, "700 K": 255}, "D3(BJ)_dispersion's_part_of_PBE0's_value_kJ_per_mol": 7.9}, "the_broken_bond_in_PBE0-D3(BJ)": {"ligand": "Cl", "distances_Å": {"P–Cl": 1.998}, "bond_order": 0.83, "relaxed_force_constant_N_per_m": 298, "ligand's_intrinsic_charge_e": -0.23, "ligand's_Bader_charge_e": -0.58, "electronic_energy_to_part_the_unrelaxed_fragments_kJ_per_mol": 363, "their_relaxation_afterwards_kJ_per_mol": {"the rest": -2, "the ligand": 0}}, "ceilings_on_the_rate": {"method": "A rough ceiling, as no path was searched: the equilibrium constant, times the rate at which the two products would rejoin if every collision of hard spheres 5 Å across did so, and at most kT/h. A barrier to rejoining, a change of spin or the need to line up makes the real rate lower, perhaps by powers of ten. It's the forward rate alone, in the high-pressure limit, so a small molecule at a reactor's pressure can be far slower, and a surface far faster. The rates aren't checked against measurements, and an error of 10 kJ/mol changes one 8-fold at 300 °C. The methods share their entropies, whose error can be tenfold too, and isn't in the spread.", "200 °C": {"log10_of_the_rate_per_s": {"ωB97M-V": -22.2, "PBE0-D3(BJ)": -21.2, "r²SCAN-D4": -20.6, "ωB97M(2)": -21.9, "CCSD(T)": -21.3}, "spread_across_methods_in_powers_of_ten": 1.6, "in_ωB97M-V": {"set_by": "the products' parting", "ΔH_kJ_per_mol": 363, "log10_of_the_prefactor_of_exp(−ΔH/RT)_per_s": 17.9}}, "300 °C": {"log10_of_the_rate_per_s": {"ωB97M-V": -15.2, "PBE0-D3(BJ)": -14.4, "r²SCAN-D4": -13.9, "ωB97M(2)": -15.0, "CCSD(T)": -14.5}, "spread_across_methods_in_powers_of_ten": 1.3, "in_ωB97M-V": {"set_by": "the products' parting", "ΔH_kJ_per_mol": 364, "log10_of_the_prefactor_of_exp(−ΔH/RT)_per_s": 17.9}}, "400 °C": {"log10_of_the_rate_per_s": {"ωB97M-V": -10.3, "PBE0-D3(BJ)": -9.6, "r²SCAN-D4": -9.2, "ωB97M(2)": -10.1, "CCSD(T)": -9.7}, "spread_across_methods_in_powers_of_ten": 1.1, "in_ωB97M-V": {"set_by": "the products' parting", "ΔH_kJ_per_mol": 364, "log10_of_the_prefactor_of_exp(−ΔH/RT)_per_s": 17.9}}}, "species": [{"species": "POCl3", "name": "phosphoryl chloride", "formula": "Cl3OP", "spin": "singlet", "starts_relaxed": {"by the learned potential": 16, "by DFT, until clearly higher": 3}, "in_PBE0-D3(BJ)": {"bonds_to_the_centre": [{"ligand": "O", "count": 1, "distances_Å": {"P–O": 1.451}, "bond_order": 1.36, "relaxed_force_constant_N_per_m": 1101, "ligand's_intrinsic_charge_e": -0.87}, {"ligand": "Cl", "count": 3, "distances_Å": {"P–Cl": 1.998}, "bond_order": 0.83, "relaxed_force_constant_N_per_m": 298, "ligand's_intrinsic_charge_e": -0.23}], "angles_degrees": {"Cl–P–Cl": [104], "Cl–P–O": [115]}, "centre's_charge_e": {"intrinsic": 1.56, "Bader": 3.17}, "dipole_moment_D": 2.46, "highest_filled_level_eV": -9.48, "orbital_gap_eV": 7.48, "zero_point_energy_kJ_per_mol": 25.8, "entropy_at_298_K_J_per_mol_K": 325, "strongest_harmonic_infrared_bands_[cm⁻¹,km/mol]": [[331, 20], [484, 13], [594, 440], [1339, 143]], "atoms_Å": "P 0.000 0.000 0.000; O 1.058 -0.794 -0.596; Cl 0.427 1.940 0.218; Cl -0.545 -0.573 1.835; Cl -1.717 0.010 -1.022"}}, {"species": "POCl2", "name": "dichlorooxophosphorus", "formula": "Cl2OP", "spin": "doublet", "⟨S²⟩_in_ωB97M-V": 0.754, "starts_relaxed": {"by the learned potential": 16, "by DFT, until clearly higher": 3}, "in_PBE0-D3(BJ)": {"bonds_to_the_centre": [{"ligand": "O", "count": 1, "distances_Å": {"P–O": 1.466}, "bond_order": 1.5, "relaxed_force_constant_N_per_m": 975, "ligand's_intrinsic_charge_e": -0.79}, {"ligand": "Cl", "count": 2, "distances_Å": {"P–Cl": 2.027}, "bond_order": 0.88, "relaxed_force_constant_N_per_m": 254, "ligand's_intrinsic_charge_e": -0.23}], "angles_degrees": {"Cl–P–Cl": [104], "Cl–P–O": [115]}, "centre's_charge_e": {"intrinsic": 1.24, "Bader": 2.4}, "centre's_intrinsic_spin_population": 0.49, "dipole_moment_D": 2.03, "highest_filled_level_eV": -7.95, "orbital_gap_eV": 3.5, "zero_point_energy_kJ_per_mol": 18.5, "entropy_at_298_K_J_per_mol_K": 313, "strongest_harmonic_infrared_bands_[cm⁻¹,km/mol]": [[276, 4], [329, 7], [490, 50], [551, 205], [1255, 98]], "atoms_Å": "P 0.000 0.000 0.000; O -1.007 -0.344 -1.009; Cl -0.702 1.051 1.585; Cl 1.545 1.121 -0.681"}}, {"species": "Cl", "name": "chlorine atom", "formula": "Cl", "smiles": "[Cl]", "spin": "doublet", "⟨S²⟩_in_ωB97M-V": 0.752}], "run_times": ["search over shapes, conformers and spins, with the learned potential OrbMol-v2, 2 runs (4 to 5 atoms): 15 to 18 s each on 4 vCPUs (AMD EPYC).", "PBE0-D3(BJ) relaxations and vibrations, in the DFT code, 3 runs (1 to 5 atoms): 5 to 116 s each on 4 vCPUs (AMD EPYC, Intel Xeon).", "single points in four functionals, with PBE0's charges and bond orders, in the DFT code, 3 runs (1 to 5 atoms): 7 to 39 s each on 4 vCPUs (AMD EPYC, Intel Xeon).", "CCSD(T) in a triple-zeta basis, and MP2 in a quadruple-zeta one, in the DFT code, 2 runs (4 to 5 atoms): 20 to 21 s each on 8 vCPUs (AMD EPYC).", "CCSD(T) in a triple-zeta basis, and MP2 in a quadruple-zeta one, in the DFT code (1 atoms): 4 s on 4 vCPUs (AMD EPYC).", "PBE0-D3(BJ) single points of the two unrelaxed fragments, in the DFT code (4 atoms): 9 s on 4 vCPUs (AMD EPYC)."]}